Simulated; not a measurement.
{"formula": "HfAgAu6", "space_group": "C2/m", "property": "electric field gradients and quadrupole couplings", "method": {"name": "r²SCAN", "program": "dft", "known_error": "These runs use's own PAW data, which differ from the ground state's."}, "notes": ["The gradients are for atoms at rest. Vzz is the tensor's principal value of largest size. A coupling is the size of eQVzz/h, for the isotope's tabulated quadrupole moment Q (Stone, IAEA, INDC(NDS)-0833, 2021). A site's number counts its element's sites in the structure's order.", "Spin–orbit coupling is left out, which can move the gradients at and beside Hf and Au. In our tests it moved some heavy elements' by next to nothing, and Bi's in Bi₂Se₃ by over half."], "caution": "Some of these results are doubtful; see the notes after them.", "structure": {"cell": {"a": 9.197, "b": 4.143, "c": 8.408, "beta": 117.57}, "sites": [["Hf", "2a", 0, 0, 0], ["Ag", "2c", 0, 0, 0.5], ["Au", "4i", 0.2479, 0, 0.3726], ["Au", "4i", 0.25, 0, 0.8768], ["Au", "4i", 0.4966, 0, 0.7521]], "relaxed_in": "r²SCAN", "starting_structure": "a calculated one from the Alexandria database"}, "values": {"sites": {"Hf": {"Vzz_1e21_V_per_m2": 5.88, "asymmetry": 0.68, "isotope": "177Hf", "quadrupole_coupling_size_MHz": 479, "highest_NQR_line_MHz": 97.7}, "Ag": {"Vzz_1e21_V_per_m2": -0.68, "asymmetry": 0.3}, "Au1": {"Vzz_1e21_V_per_m2": 5.54, "asymmetry": 0.11, "Vzz_axis": "at 71° to its shortest bond (to Au)", "isotope": "197Au", "quadrupole_coupling_size_MHz": 73.3, "highest_NQR_line_MHz": 36.7}, "Au2": {"Vzz_1e21_V_per_m2": -5.01, "asymmetry": 0.83, "Vzz_axis": "along its bonds to Ag and Au", "isotope": "197Au", "quadrupole_coupling_size_MHz": 66.3, "highest_NQR_line_MHz": 36.8}, "Au3": {"Vzz_1e21_V_per_m2": -4.97, "asymmetry": 0.92, "Vzz_axis": "at 47° to its shortest bond (to Au)", "isotope": "197Au", "quadrupole_coupling_size_MHz": 65.7, "highest_NQR_line_MHz": 37.2}}}, "ground_state": {"method": "r²SCAN", "program": "dft", "energy_above_hull_meV_per_atom": 26, "magnetic_order": "none"}, "notes_on_the_results": {"notes": ["By Löwdin's projections in the DFT code, Au1's d orbitals hold 9.74 electrons, and dxy + dx²−y² − (dxz + dyz)/2 − dz² is +0.04, with z along the axis of Vzz; Au2's d orbitals hold 9.64 electrons, and dxy + dx²−y² − (dxz + dyz)/2 − dz² is −0.05, with z along the axis of Vzz; Au3's d orbitals hold 9.69 electrons, and dxy + dx²−y² − (dxz + dyz)/2 − dz² is −0.03, with z along the axis of Vzz. These counts move charge from anions to cations, so they compare only between sites with like neighbours, and to about 0.03 electron. A positive imbalance makes Vzz more positive, but uneven p orbitals, which aren't counted, often outweigh it.", "The gradient at Au1, Au2 and Au3 is less sure than the known error says. Those of linear gold(I) were 11 to 38% too small, and those of square-planar gold(III) up to 1.9 mm/s off, most of all where the measured one is near zero.", "At Hf and Ag, a coarser mesh of k-points may change the gradient by up to a quarter, or by 0.04 × 10²¹ V/m² where it is small.", "Where the asymmetry is near 1, Vzz's sign and axis say little."]}, "run_times": {"this_property": ["r²SCAN single point with electric field gradients (8 atoms, 2,880 k-points): 55 s on 16 vCPUs (Intel Xeon).", "r²SCAN single point with electric field gradients on a coarser k-mesh as a check (8 atoms, 1,500 k-points): 68 s on 16 vCPUs (Intel Xeon).", "r²SCAN single point (8 atoms, 576 k-points): 21 s on 16 vCPUs (AMD EPYC).", "Together these used 38 vCPU-minutes."]}}